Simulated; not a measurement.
{"material": "CuAu(101) on CoSi₂(111) (fluorite structure)", "family": "metal films on silicides and a germanide", "design": {"metal": "CuAu(101)", "substrate": "CoSi2(111)"}, "interface": "CuAu(101) on CoSi₂(111) (fluorite structure)", "metal_structure": "L1₀", "model": "A clean film on a clean face, at 0 K. It is strained to a common cell with at least six of its atoms to a layer, and never to a smaller one or a multiple of that, even where the two lattices match, so it usually meets the face at many different sites. The work of adhesion is the work to part them, or twice the metal's surface energy if that is less. The contact angle follows from it by the Young–Dupré equation.", "method": "r²SCAN+rVV10 with PAW at 450 eV, in the DFT code. The learned potential PET-MAD searched for the face's reconstruction and the film's placing, and DFT relaxed the lowest that it found, with the ceramic's lower half held and the film's outer layers rigid. There is no dipole correction. The metal's surface energy is for the film's own strain, by r²SCAN+rVV10, with its own PAW datasets and a smooth cutoff centred on 450 eV. The crystal was strained in the plane as the film is, and its planes' spacing was relaxed. A slab of eight such planes, with one cell in the plane and so no room to reconstruct, was relaxed along its normal, and counted from that crystal. Left free, its planes had moved sideways by under 0.5 Å. With no strain that method gives 1.44 J/m², against 1.41 at 450 eV in the DFT code. Left free, that unstrained slab's planes slide by 1.1 Å, and it gives 1.40 J/m². Each material's crystal, the ceramic's surface energy and an insulator's band edges were calculated once beforehand, and aren't among this design's timed runs. The crystals and edges are from the DFT code, and a surface energy whose method isn't given above is from the DFT code.", "check_against_measurements": {"summary": "No measurement of wetting was found for these crystals, so the values are unchecked. On insulating oxides and halides, the same method's changes were 0.73 J/m² off, against 0.84 for predicting none.", "properties": {}}, "warnings": ["The film is perfectly ordered, and none of its elements is let gather at a face. Its contact angle is only formal."], "caution": "Some of these results are doubtful; see the notes after them.", "work_of_adhesion_J_per_m2": 2.82, "work_to_part_J_per_m2": 2.82, "work_to_part_before_sides_relax_J_per_m2": 3.09, "work_to_part_by_PET_MAD_J_per_m2": 2.02, "given_back_as_sides_relax_J_per_m2": {"film": 0.2, "ceramic": 0.07}, "contact_angle_degrees": 33, "metal_surface_energy_J_per_m2": 1.54, "ceramic_surface_energy_mean_of_both_faces_J_per_m2": 1.98, "first_layer_above_highest_ceramic_atom_angstrom": 1.91, "first_layer_to_nearest_ceramic_atom": {"Au–Si": {"least_angstrom": 2.39, "mean_angstrom": 2.48, "film_atoms": 7, "film_atoms_near_the_least": 7, "near_means_within_angstrom": 0.35}, "Au–Co": {"least_angstrom": 2.71, "mean_angstrom": 2.88, "film_atoms": 7, "film_atoms_near_the_least": 6, "near_means_within_angstrom": 0.35}, "Cu–Si": {"least_angstrom": 2.24, "mean_angstrom": 2.43, "film_atoms": 7, "film_atoms_near_the_least": 6, "near_means_within_angstrom": 0.35}, "Cu–Co": {"least_angstrom": 2.52, "mean_angstrom": 2.84, "film_atoms": 7, "film_atoms_near_the_least": 4, "near_means_within_angstrom": 0.35}}, "in_the_top_angstrom_of_a_cell_of_the_bare_face": "1 Si and 1 Co", "area_angstrom2": 97.6, "film_principal_strains": [0.063, 0.0162], "angle_as_laid_between_film_shortest_in_plane_bond_and_face_shortest_repeat_degrees": 4.7, "k_mesh": [3, 3, 1], "crystals": ["CoSi₂ is indexed in Fm-3m, with a = 5.308 Å, as DFT relaxed it. It started from the Crystallography Open Database's entry 1008148, which PET-MAD relaxed first.", "CuAu is indexed in P4/mmm, with a = 2.845 Å, c = 3.533 Å, as DFT relaxed it. It started from the Crystallography Open Database's entry 9004223, which PET-MAD relaxed first."], "structure_relaxed_by_PET_MAD": {"cell_angstrom": [[7.506, 6.501, 0.0], [-7.506, 6.501, 0.0], [0.0, 0.0, 26.982]], "elements": ["Si", "Si", "Si", "Si", "Si", "Si", "Si", "Si", "Co", "Co", "Co", "Co", "Co", "Co", "Co", "Co", "Si", "Si", "Si", "Si", "Si", "Si", "Si", "Si", "Si", "Si", "Si", "Si", "Si", "Si", "Si", "Si", "Co", "Co", "Co", "Co", "Co", "Co", "Co", "Co", "Si", "Si", "Si", "Si", "Si", "Si", "Si", "Si", "Si", "Si", "Si", "Si", "Si", "Si", "Si", "Si", "Co", "Co", "Co", "Co", "Co", "Co", "Co", "Co", "Si", "Si", "Si", "Si", "Si", "Si", "Si", "Si", "Cu", "Cu", "Cu", "Cu", "Cu", "Cu", "Cu", "Au", "Au", "Au", "Au", "Au", "Au", "Au", "Cu", "Cu", "Cu", "Cu", "Cu", "Cu", "Cu", "Au", "Au", "Au", "Au", "Au", "Au", "Au", "Cu", "Cu", "Cu", "Cu", "Cu", "Cu", "Cu", "Au", "Au", "Au", "Au", "Au", "Au", "Au", "Cu", "Cu", "Cu", "Cu", "Cu", "Cu", "Cu", "Au", "Au", "Au", "Au", "Au", "Au", "Au"], "positions_angstrom": [[0.005, 8.673, 5.5], [-5.625, 5.423, 5.5], [1.881, 5.423, 5.5], [3.758, 8.673, 5.5], [-1.872, 5.423, 5.5], [-3.748, 8.673, 5.5], [5.635, 5.423, 5.5], [0.005, 2.173, 5.5], [-1.869, 7.591, 6.154], [0.007, 10.841, 6.154], [0.007, 4.341, 6.154], [1.884, 7.591, 6.154], [-3.746, 4.341, 6.154], [-5.623, 7.591, 6.154], [3.76, 4.341, 6.154], [5.637, 7.591, 6.154], [-3.745, 6.508, 6.939], [-1.869, 9.758, 6.939], [-1.869, 3.257, 6.939], [0.008, 6.508, 6.939], [1.884, 9.758, 6.939], [0.008, 0.007, 6.939], [1.884, 3.257, 6.939], [3.761, 6.508, 6.939], [-1.876, 7.584, 8.44], [0.0, 10.834, 8.44], [0.0, 4.334, 8.44], [1.877, 7.584, 8.44], [-3.753, 4.334, 8.44], [-5.63, 7.584, 8.44], [3.753, 4.334, 8.44], [5.63, 7.584, 8.44], [-3.753, 6.501, 9.237], [-1.877, 9.751, 9.237], [-1.877, 3.25, 9.237], [-0.0, 6.501, 9.237], [1.877, 9.751, 9.237], [0.0, 0.0, 9.237], [1.877, 3.25, 9.237], [3.753, 6.501, 9.237], [-0.002, 8.668, 9.974], [-5.63, 5.413, 10.053], [1.879, 5.419, 10.032], [3.747, 8.674, 10.045], [-1.876, 5.421, 9.966], [-3.751, 8.663, 10.003], [5.632, 5.421, 10.027], [0.007, 2.172, 10.024], [-3.767, 6.482, 11.516], [-1.889, 9.756, 11.496], [-1.881, 3.245, 11.507], [0.008, 6.489, 11.48], [1.861, 9.749, 11.53], [0.01, 13.003, 11.544], [1.892, 3.267, 11.527], [3.741, 6.514, 11.497], [-0.039, 8.651, 12.234], [-5.653, 5.392, 12.445], [1.92, 5.418, 12.383], [3.705, 8.648, 12.43], [-1.888, 5.405, 12.221], [-3.732, 8.651, 12.292], [5.618, 5.466, 12.348], [0.017, 2.198, 12.344], [-1.83, 7.519, 12.999], [-0.071, 10.749, 12.939], [-0.037, 4.437, 12.954], [1.739, 7.59, 12.978], [-3.691, 4.321, 12.927], [-5.596, 7.602, 12.873], [3.801, 4.283, 12.922], [5.63, 7.658, 12.904], [11.234, 13.022, 14.1], [4.863, 9.349, 14.703], [0.653, 11.286, 15.034], [5.873, 12.084, 14.695], [1.642, 13.983, 15.127], [7.146, 14.992, 14.724], [10.287, 10.376, 14.991], [6.379, 7.078, 15.129], [7.566, 9.685, 15.009], [3.161, 11.808, 15.04], [8.612, 12.495, 14.952], [4.242, 14.639, 14.937], [9.8, 15.404, 14.998], [5.471, 17.379, 14.919], [13.055, 12.256, 17.202], [6.626, 8.631, 17.202], [2.315, 10.433, 17.155], [7.664, 11.382, 17.116], [3.423, 13.304, 17.156], [8.746, 14.164, 17.068], [4.486, 16.088, 17.118], [3.972, 8.126, 17.091], [5.007, 10.916, 17.01], [0.678, 12.779, 17.191], [6.091, 13.678, 16.952], [9.315, 9.136, 17.15], [7.131, 16.432, 17.063], [10.372, 11.942, 17.115], [10.438, 13.43, 19.266], [4.004, 9.716, 19.266], [-0.286, 11.573, 19.266], [5.076, 12.502, 19.266], [8.293, 7.858, 19.266], [6.148, 15.288, 19.266], [9.365, 10.644, 19.266], [5.612, 7.394, 19.266], [6.684, 10.18, 19.266], [2.395, 12.037, 19.266], [7.757, 12.966, 19.266], [3.467, 14.823, 19.266], [8.829, 15.752, 19.266], [12.046, 11.109, 19.266], [12.125, 12.7, 21.482], [5.691, 8.985, 21.482], [1.402, 10.842, 21.482], [6.763, 11.771, 21.482], [2.474, 13.628, 21.482], [7.836, 14.557, 21.482], [11.053, 9.914, 21.482], [3.01, 8.521, 21.482], [4.083, 11.307, 21.482], [7.3, 6.663, 21.482], [5.155, 14.093, 21.482], [8.372, 9.449, 21.482], [6.227, 16.879, 21.482], [9.444, 12.235, 21.482]]}, "structure_relaxed_by_DFT": {"cell_angstrom": [[7.506, 6.501, 0.0], [-7.506, 6.501, 0.0], [0.0, 0.0, 26.982]], "elements": ["Si", "Si", "Si", "Si", "Si", "Si", "Si", "Si", "Co", "Co", "Co", "Co", "Co", "Co", "Co", "Co", "Si", "Si", "Si", "Si", "Si", "Si", "Si", "Si", "Si", "Si", "Si", "Si", "Si", "Si", "Si", "Si", "Co", "Co", "Co", "Co", "Co", "Co", "Co", "Co", "Si", "Si", "Si", "Si", "Si", "Si", "Si", "Si", "Si", "Si", "Si", "Si", "Si", "Si", "Si", "Si", "Co", "Co", "Co", "Co", "Co", "Co", "Co", "Co", "Si", "Si", "Si", "Si", "Si", "Si", "Si", "Si", "Cu", "Cu", "Cu", "Cu", "Cu", "Cu", "Cu", "Au", "Au", "Au", "Au", "Au", "Au", "Au", "Cu", "Cu", "Cu", "Cu", "Cu", "Cu", "Cu", "Au", "Au", "Au", "Au", "Au", "Au", "Au", "Cu", "Cu", "Cu", "Cu", "Cu", "Cu", "Cu", "Au", "Au", "Au", "Au", "Au", "Au", "Au", "Cu", "Cu", "Cu", "Cu", "Cu", "Cu", "Cu", "Au", "Au", "Au", "Au", "Au", "Au", "Au"], "positions_angstrom": [[0.005, 8.673, 5.5], [-5.625, 5.423, 5.5], [1.881, 5.423, 5.5], [3.758, 8.673, 5.5], [-1.872, 5.423, 5.5], [-3.748, 8.673, 5.5], [5.635, 5.423, 5.5], [0.005, 2.173, 5.5], [-1.869, 7.591, 6.154], [0.007, 10.841, 6.154], [0.007, 4.341, 6.154], [1.884, 7.591, 6.154], [-3.746, 4.341, 6.154], [-5.623, 7.591, 6.154], [3.76, 4.341, 6.154], [5.637, 7.591, 6.154], [-3.745, 6.508, 6.939], [-1.869, 9.758, 6.939], [-1.869, 3.257, 6.939], [0.008, 6.508, 6.939], [1.884, 9.758, 6.939], [0.008, 0.007, 6.939], [1.884, 3.257, 6.939], [3.761, 6.508, 6.939], [-1.876, 7.584, 8.44], [0.0, 10.834, 8.44], [0.0, 4.334, 8.44], [1.877, 7.584, 8.44], [-3.753, 4.334, 8.44], [-5.63, 7.584, 8.44], [3.753, 4.334, 8.44], [5.63, 7.584, 8.44], [-3.753, 6.501, 9.237], [-1.877, 9.751, 9.237], [-1.877, 3.25, 9.237], [0.0, 6.501, 9.237], [1.877, 9.751, 9.237], [0.0, 0.0, 9.237], [1.877, 3.25, 9.237], [3.753, 6.501, 9.237], [0.001, 8.67, 9.964], [-5.631, 5.414, 10.051], [1.88, 5.415, 10.026], [3.746, 8.671, 10.042], [-1.877, 5.421, 9.947], [-3.755, 8.666, 9.996], [5.631, 5.422, 10.022], [0.005, 2.166, 10.022], [-3.762, 6.488, 11.5], [-1.89, 9.757, 11.49], [-1.877, 3.244, 11.496], [0.015, 6.494, 11.478], [1.869, 9.755, 11.508], [0.007, 13.004, 11.521], [1.884, 3.271, 11.508], [3.74, 6.517, 11.49], [-0.028, 8.659, 12.239], [-5.645, 5.396, 12.437], [1.916, 5.421, 12.381], [3.713, 8.654, 12.418], [-1.877, 5.413, 12.213], [-3.741, 8.659, 12.292], [5.618, 5.466, 12.35], [0.017, 2.193, 12.361], [-1.847, 7.532, 12.966], [-0.062, 10.771, 12.913], [-0.032, 4.421, 12.931], [1.771, 7.587, 12.947], [-3.694, 4.325, 12.914], [-5.594, 7.592, 12.849], [3.799, 4.301, 12.9], [5.621, 7.654, 12.885], [11.267, 13.017, 14.19], [4.844, 9.382, 14.725], [0.644, 11.287, 15.005], [5.88, 12.106, 14.71], [1.607, 13.983, 15.07], [7.119, 14.949, 14.753], [10.279, 10.341, 14.932], [6.37, 7.083, 15.086], [7.545, 9.712, 15.006], [3.141, 11.8, 15.015], [8.621, 12.497, 14.909], [4.241, 14.609, 14.933], [9.773, 15.389, 14.969], [5.477, 17.365, 14.889], [13.089, 12.226, 17.145], [6.681, 8.595, 17.172], [2.355, 10.412, 17.113], [7.7, 11.377, 17.078], [3.445, 13.278, 17.116], [8.768, 14.136, 17.045], [4.515, 16.074, 17.069], [4.003, 8.107, 17.013], [5.025, 10.895, 16.963], [0.691, 12.772, 17.129], [6.098, 13.664, 16.924], [9.35, 9.125, 17.083], [7.153, 16.418, 17.012], [10.409, 11.927, 17.032], [10.429, 13.43, 19.183], [3.995, 9.715, 19.183], [-0.294, 11.572, 19.183], [5.068, 12.501, 19.183], [8.285, 7.858, 19.183], [6.14, 15.287, 19.183], [9.357, 10.644, 19.183], [5.604, 7.393, 19.183], [6.676, 10.179, 19.183], [2.387, 12.037, 19.183], [7.748, 12.965, 19.183], [3.459, 14.823, 19.183], [8.821, 15.751, 19.183], [12.038, 11.108, 19.183], [12.117, 12.699, 21.399], [5.683, 8.984, 21.399], [1.394, 10.842, 21.399], [6.755, 11.77, 21.399], [2.466, 13.628, 21.399], [7.828, 14.556, 21.399], [11.044, 9.913, 21.399], [3.002, 8.52, 21.399], [4.074, 11.306, 21.399], [7.291, 6.663, 21.399], [5.147, 14.092, 21.399], [8.364, 9.449, 21.399], [6.219, 16.878, 21.399], [9.436, 12.234, 21.399]]}, "notes_on_the_results": {"warnings": ["To fit the cell, the film's area is enlarged by over 5%. The metal's surface energy is that strained film's. The comparison with measurements used unstrained ones, so it doesn't test this one.", "The work to part, the contact angle and any cap on the work of adhesion are the strained film's too. A thick film or a drop would shed the strain, and its values would need a less strained cell."]}, "run_times": ["search of a film's placings with PET-MAD (128 atoms): 95 s on 16 vCPUs (AMD EPYC).", "r²SCAN+rVV10 relaxation of a slab, 5 runs (56 to 128 atoms): 38 to 393 s each on 16 vCPUs (AMD EPYC).", "r²SCAN+rVV10 relaxation of a metal's crystal and slab, 4 runs (16 atoms): 35 to 61 s each on 16 vCPUs (AMD EPYC)."]}